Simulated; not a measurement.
{"formula": "C4H12N2O8SeU", "space_group": "C2/m", "property": "band gap", "method": {"name": "HSE06, without phonons or spin–orbit coupling, but for the values that name the coupling", "program": "dft", "known_error": ""}, "notes": ["The nitrate ion also absorbs light near 4.1 eV, by an excitation within the ion, which a band gap leaves out (in water at 303 nm: Holliman et al., 2017, Sci. Rep. 7, 11105).", "The change that spin–orbit coupling makes to the gap is from HSE06 made self-consistent with it.", "Coordinates of k are in the reciprocal axes of the conventional cell."], "structure": {"cell": {"a": 21.417, "b": 7.088, "c": 7.839, "beta": 95.9}, "sites": [["N", "4i", 0.0158, 0, 0.1994], ["N", "4i", 0.3839, 0, 0.1835], ["H", "4i", 0.3987, 0, 0.9206], ["H", "4i", 0.392, 0, 0.4549], ["H", "8j", 0.0481, 0.3735, 0.6402], ["H", "8j", 0.0449, 0.3731, 0.9406], ["H", "8j", 0.1264, 0.204, 0.82], ["H", "8j", 0.1837, 0.3293, 0.9568], ["H", "8j", 0.1871, 0.3326, 0.7294], ["U", "4i", 0.1514, 0, 0.3248], ["C", "4i", 0.4265, 0, 0.0448], ["C", "4i", 0.4229, 0, 0.3531], ["C", "8j", 0.1565, 0.3277, 0.8316], ["O", "4i", 0.04, 0, 0.8508], ["O", "4i", 0.1263, 0, 0.5353], ["O", "4i", 0.1771, 0, 0.1149], ["O", "4i", 0.2533, 0, 0.4483], ["O", "8j", 0.0466, 0.1522, 0.2268], ["O", "8j", 0.167, 0.3194, 0.3348], ["Se", "4i", 0.2815, 0, 0.6597]], "relaxed_in": "r²SCAN+rVV10", "starting_structure": "a measured one from the Crystallography Open Database"}, "values": {"band_gap_eV": 4.4, "gap_type": "direct", "valence_top_at": "Γ", "conduction_bottom_at": "Γ", "least_direct_gap_eV": 4.4, "band_gap_with_spin_orbit_eV": 4.1, "gap_type_with_spin_orbit": "indirect, but nearly direct", "least_direct_gap_with_spin_orbit_eV": 4.12}, "ground_state": {"method": "r²SCAN+rVV10", "program": "dft", "energy_above_hull_meV_per_atom": 354, "band_gap_eV": 2.69, "band_gap_with_spin_orbit_eV": 2.36, "magnetic_order": "none"}, "notes_on_the_results": {"notes": ["The conduction bands are as low at a point near k = (0.67, 0.4, 0.33), to within 0.01 eV.", "A uranyl group also absorbs light from about 2.5 eV (Skrodzki et al., 2018, Sci. Rep. 8, 11629), by an excitation within the group, which a band gap leaves out.", "The remaining notes are on the crystal's structure and ground state.", "Its volume ends 6% smaller and its cell's c ends 6% shorter than in the measured structure from which it began. The calculation leaves out thermal and zero-point expansion."]}, "run_times": {"this_property": ["HSE06 single point with band energies, 2 runs (56 atoms): 2.2 min (9 k-points, bands at 2 k-points) and 4.7 min (15 k-points, bands at 5 k-points) on 16 vCPUs (AMD EPYC).", "HSE06+SOC single point with band energies (56 atoms, 9 k-points, bands at 2 k-points): 32 min on 8 vCPUs (Intel Xeon).", "Together these used 6.1 vCPU-hours."]}}